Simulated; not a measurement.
{"formula": "NH4AsO2", "space_group": "P2_1/c", "property": "electronic permittivity and Born charges", "method": {"name": "HSE06 perturbation theory, with the ions held, on the structure from r²SCAN+rVV10", "program": "dft", "known_error": "In our tests of HSE06 on 19 crystals without moments, the electronic permittivity was typically 2% from the measured one, and at worst 35% too low, but no tested crystal was molecular or hydrogen-bonded."}, "notes": ["The indices and the reflectance, at normal incidence, hold well below the gap and above the vibrations, and the polarisability is by Clausius and Mossotti's relation. A single permittivity is a mean over directions, and the single index and the reflectance follow from the mean electronic permittivity. The principal indices are listed lowest first, and the birefringence is their spread.", "Tensors have x along a and y in the plane of a and b, and a Born tensor is that of the atom at its site's listed position, with a row for each direction of the field. An element's sites are numbered in the structure's order.", "The structure's stability wasn't tested in HSE06.", "The remaining notes are on the crystal's structure and ground state.", "The gap in r²SCAN+rVV10 is typically 20 to 30% too narrow, by our tests."], "values": {"electronic_permittivity": 3.04, "refractive_index": 1.74, "principal_refractive_indices": [1.655, 1.762, 1.809], "birefringence": 0.153, "reflectance_below_the_gap": 0.073, "electronic_polarisability_Å3_per_formula_unit": 7.13, "electronic_permittivity_tensor": [[3.01, 0, 0.16], [0, 3.27, 0], [0.16, 0, 2.84]], "born_charges_e": [{"site": "N", "mean": -0.99, "tensor": [[-0.91, 0, -0.12], [0, -1.05, -0.02], [0.02, 0.02, -1.03]]}, {"site": "H1", "mean": 0.6, "tensor": [[1.04, 0.01, 0.39], [0, 0.24, 0.01], [0.48, 0.01, 0.52]]}, {"site": "H2", "mean": 0.61, "tensor": [[0.24, -0.11, 0.07], [0, 0.96, -0.48], [0.01, -0.65, 0.64]]}, {"site": "H3", "mean": 0.64, "tensor": [[0.24, -0.12, 0.05], [0.01, 1.04, -0.51], [0.01, -0.66, 0.65]]}, {"site": "H4", "mean": 0.5, "tensor": [[0.73, -0.01, -0.33], [0, 0.23, 0.03], [-0.47, 0.02, 0.53]]}, {"site": "As", "mean": 2.57, "tensor": [[2.48, -0.29, 0.51], [0.5, 3.1, -0.11], [0.5, -0.28, 2.14]]}, {"site": "O1", "mean": -1.95, "tensor": [[-1.59, -0.09, -0.71], [0, -1.57, -0.17], [-0.1, -0.04, -2.68]]}, {"site": "O2", "mean": -1.98, "tensor": [[-2.23, -0.9, 0.14], [-1.64, -2.95, 0.14], [-0.45, -0.43, -0.77]]}]}, "structure": {"cell": {"a": 5.129, "b": 4.746, "c": 12.138, "beta": 87.51}, "sites": [["N", "4e", 0.2475, 0.2456, 0.4955], ["H", "4e", 0.0922, 0.251, 0.9433], ["H", "4e", 0.2395, 0.063, 0.5438], ["H", "4e", 0.2382, 0.0772, 0.0471], ["H", "4e", 0.422, 0.2502, 0.9493], ["As", "4e", 0.2835, 0.7236, 0.2491], ["O", "4e", 0.2346, 0.7428, 0.6099], ["O", "4e", 0.3823, 0.144, 0.7497]], "relaxed_in": "r²SCAN+rVV10", "starting_structure": "a measured one from the Crystallography Open Database"}, "ground_state": {"method": "r²SCAN+rVV10", "program": "dft", "energy_above_hull_meV_per_atom": 0, "magnetic_order": "none"}, "notes_on_the_results": {"notes": ["The remaining notes are on the crystal's structure and ground state.", "Its volume ends 6% smaller than in the measured structure from which it began. The calculation leaves out thermal and zero-point expansion."]}, "run_times": {"this_property": ["HSE06 single point (32 atoms, 12 k-points): 11 s on 16 vCPUs (AMD EPYC).", "HSE06 DFPT permittivity and Born charges with their ground state (32 atoms, 12 k-points, further k-points of its own for the field's response): 78 s on 16 vCPUs (Intel Xeon).", "Together these used 24 vCPU-minutes."]}}